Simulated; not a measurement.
{"formula": "C6H8CoO4", "space_group": "P2/c", "property": "orbital make-up of the electronic states", "method": {"name": "r²SCAN+rVV10, with Löwdin's projections of the states", "program": "our DFT code", "known_error": "In our tests on 61 crystals, our DFT code and VASP agreed within 0.05 eV on a centre and 1 point on a share nine times in ten, but another choice of orbitals often changes a share by 10 to 60% of itself, and typically moves a centre by 0.1 eV, or by 0.3 for an early metal's d and 0.7 for a metal's p."}, "notes": ["Our DFT code projects the states on free atoms' orbitals, made orthogonal by Löwdin's method, and our own script averages over energy, so counts and shares are approximate.", "A shell's centre is the mean energy of the middle 80% of its filled states, over all its element's atoms, and its marks are the means around their 10% and 90% points. Its count includes its share of the bonds, so a formally empty shell has one too.", "What a shell has below the lowest energy that is counted, as in the 2s bands of N, O and F, is left out, so its count can be short.", "Energies are from the valence-band top, and states are counted down to −12 eV. A shell may have gaps between its marks, so its centre is a mean and needn't be a level. Weight in a distant band can pull a mark far out, and the centre too.", "The shares of the highest filled and the lowest empty state are means over any states that are degenerate with them. Those within 0.3 eV can differ, since a flatter band nearby can outweigh that state.", "The rest of the states lies in shells that aren't named, such as most elements' outer s, or in no orbital, as between the atoms. Most metals' empty p shells aren't projected on, so their neighbours' counts and shares take in part of that weight.", "The remaining notes are on the crystal's structure and ground state.", "Without a U, the gap in r²SCAN+rVV10 of a compound with moments on an open d shell can be several times too narrow.", "r²SCAN+rVV10 can choose the wrong magnetic order, or give one to a crystal that really has none."], "structure": {"cell": {"a": 15.863, "b": 4.744, "c": 9.131, "beta": 89.26}, "sites": [["Co", "4g", 0.2442, 0.0373, 0.2944], ["H", "4g", -0.0036, 0.2803, 0.6229], ["H", "4g", 0.0646, 0.2648, 0.4713], ["H", "4g", 0.0625, 0.2452, 0.1911], ["H", "4g", 0.1323, 0.2802, 0.0453], ["H", "4g", 0.3619, 0.446, 0.4059], ["H", "4g", 0.4228, 0.1429, 0.3844], ["H", "4g", 0.442, 0.4189, 0.1289], ["H", "4g", 0.5011, 0.2708, 0.6179], ["C", "4g", 0.0309, 0.4119, 0.544], ["C", "4g", 0.0942, 0.4041, 0.1229], ["C", "4g", 0.1549, 0.4391, 0.7182], ["C", "4g", 0.3359, 0.1269, 0.5603], ["C", "4g", 0.3979, 0.2887, 0.4674], ["C", "4g", 0.4686, 0.4277, 0.5513], ["O", "4g", 0.1451, 0.1766, 0.7354], ["O", "4g", 0.2154, 0.4337, 0.2791], ["O", "4g", 0.2726, 0.0092, 0.5022], ["O", "4g", 0.3465, 0.1099, 0.697]], "relaxed_in": "r²SCAN+rVV10", "starting_structure": "a measured one from the Crystallography Open Database"}, "values": {"filled_shells": {"Co 3d": {"electrons_per_atom": 7.2, "centre_eV": -1.76, "lower_mark_eV": -4.8, "upper_mark_eV": 0.0}, "H 1s": {"electrons_per_atom": 0.7, "centre_eV": -5.32, "lower_mark_eV": -9.7, "upper_mark_eV": -3.0}, "C 2p": {"electrons_per_atom": 2.6, "centre_eV": -5.57, "lower_mark_eV": -8.5, "upper_mark_eV": -3.0}, "O 2p": {"electrons_per_atom": 4.7, "centre_eV": -4.7, "lower_mark_eV": -8.6, "upper_mark_eV": -1.8}}, "shares_within_0.3_eV_of_the_valence_band_top_percent": {"Co 3d": 88, "O 2p": 8, "C 2p": 2, "the rest": 1}, "shares_within_0.3_eV_of_the_conduction_band_bottom_percent": {"Co 3d": 81, "O 2p": 9, "C 2p": 5, "H 1s": 1, "the rest": 5}, "shares_of_the_highest_filled_state_percent": {"Co 3d": 90, "O 2p": 7, "C 2p": 2, "the rest": 1}, "shares_of_the_lowest_empty_state_percent": {"Co 3d": 79, "O 2p": 9, "C 2p": 6, "H 1s": 2, "the rest": 4}}, "ground_state": {"method": "r²SCAN+rVV10", "program": "our DFT code", "energy_above_hull_meV_per_atom": 112, "magnetic_order": "antiferromagnetic"}, "run_times": {"this_property": ["Our DFT code, r²SCAN+rVV10 single point with density of states (152 atoms, 3×3×3 k-mesh, 6×6×6 k-mesh for the density of states, spin-polarised): 22 min on 16 vCPUs (AMD EPYC)."]}}